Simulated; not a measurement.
{"film": "amorphous Ga₂O₃", "defect": "one added H", "method": "Plane-wave PAW DFT in VASP 6.6.1, with the potentials In_d, Ga_d_GW, Zn, O and H, at 450 eV, in a periodic amorphous cell of about 72 metal atoms, made self-consistent at the one k-point (¼, ¼, ¼). Each run begins with a rough one in PBEsol, which in a charged cell gives a BRMIX warning, as it starts from neutral atoms. Every run is a single point at a structure that r²SCAN relaxed in our DFT code, in a cell that a learned potential had quenched. A defect's structure is a minimum from a search about one site. It needn't be the lowest there, nor its charge the stable one. The cell has one defect for about 100 O, and a uniform background cancels any charge. Its O are matched to the perfect film's by the least movement, which also names any vacant site, and a distance from the defect is from the nearest of that site and its H. r²SCAN and LAK are meta-GGAs, and HSE06 is a screened hybrid. A quadrupole coupling, as NMR sees it, is C_Q = eQV_zz/h, where V_zz is the largest principal value in size of the electric field gradient at the nucleus, with the atoms at rest and no spin. η is that tensor's asymmetry, from 0 to 1, and near 1 the sign of C_Q means little. Q is 2.85783 for ²H, −25.58 for ¹⁷O, 772 for ¹¹⁵In, 107 for ⁷¹Ga and 122 for ⁶⁷Zn, in mb (Pyykkö, Mol. Phys. 116, 1328, 2018), the last good to 8%. The cores are frozen, so their polarisation is left out. The atoms described are any H, any hydroxyl's O, the nearest metal to any H on metal and, where electrons are trapped, the nearby metal or pair of metals whose spheres gain most s electrons in r²SCAN. Beside an H, those must also match the metals that hold the electrons in our DFT code. If that leaves no O or no metal, the most changed one is added, which is that within 4 Å whose 1s level the defect moves most, up or down. In, Ga and Zn count as bonded to O within 2.65, 2.35 and 2.5 Å, and to H within 2.45, 2.2 and 2.25, and H to O within 1.3.", "film's_making": "The film is modelled by 8 cubic, periodic and stoichiometric cells of 180 atoms, with no surface and no hydrogen of their own. A learned potential cooled each from a melt, at 10 K/ps from 1,900 to 700 K, at no pressure. r²SCAN relaxed the cells to zero pressure, though a cube keeps a shear stress of about 1 GPa, and aged them: it put a vacancy (neutral, and +2) or a proton at each O, or a hydride beside each metal atom, relaxed, undid that and relaxed again, and kept any form that was over 0.04 eV lower with no O–O or metal–metal bond. A wider search can still find lower ones. A sputtered or ALD film isn't made so, and its structure may differ.", "known_errors": "Against PySCF's r²SCAN with all electrons in 11 small molecules, the gradients at In, Ga and Zn were on average 10 to 12% too small with the usual potentials, and 2 to 4% with semicore ones, which free the next s and p shells. With either they were about 4% too small at O, and 3% too large at H. In four cells of amorphous InGaZnO₄, semicore potentials raised In's by 10%, Ga's by 9% and Zn's by 4%. No value here is corrected for that. In five defects' cells with the usual potentials, a cutoff of 600 eV or four k-points moved an element's in r²SCAN by under 1% on average. No larger cell was tried, and no second code has repeated a film.", "lab_check": "Against seven measured couplings of Zn, Ga and O in crystalline oxides and hydroxides, r²SCAN's median miss was 20%, which misses our bar of 15%, LAK's 20% and HSE06's 18%. r²SCAN's were 20 to 26% too small at three Ga, 43% at the one Zn, and up to 17% too large at three O. With semicore potentials, which we tried afterwards, its median miss was 18%. We found none at In or H, or in a film.", "series": "Quadrupole couplings: added H atoms in amorphous Ga₂O₃", "cell": {"name": "cell 1, site 178", "atoms_with_no_defect": "Ga72 O108", "side_Å": 12.95, "film's_density_g/cm³": 5.26}, "charge": "−1", "hydrogen_is": "a hydroxyl", "atoms_within_4_Å_of_the_defect_or_described_below,_by_their_numbers_in_this_cell,_xyz_in_Å": "H 180: 0.00 0.00 0.00; O 177: -0.16 0.89 -0.34; Ga 58: 1.50 1.57 -1.13; Ga 35: 0.17 2.48 1.03; O 139: -1.74 -1.96 -0.63; O 114: 1.94 1.77 0.73; O 94: 2.61 0.23 -1.78; O 157: 0.36 -1.47 -2.81; O 133: -0.32 1.88 2.72; O 178: 0.64 1.49 -2.91; Ga 39: -1.21 -2.30 -2.43; Ga 19: -3.32 -1.10 -1.09; Ga 40: -1.64 3.27 -0.46; Ga 6: 1.43 -0.06 -3.46; O 136: -2.53 -0.86 -2.75; O 140: -2.20 2.48 -2.13; O 174: -3.01 0.79 2.43; O 73: -0.07 -3.82 1.08; Ga 2: -1.70 -3.59 0.23", "about_this_form": ["Its H is bonded as at charge +1, and metals nearby trap the two further electrons. Except in Ga-rich films with no In, such forms nearly always lie over their site's form at +1 in HSE06, even with the Fermi level at the conduction edge."], "nuclei": [{"nucleus": "²H of atom 180", "is": "a hydroxyl's H", "neighbours_(and_how_many_O_each_metal_has)": "nearest O at 0.967 and 2.70 Å; its O has Ga at 1.96 Å (5 O), Ga at 2.12 Å (4 O)", "C_Q_MHz": {"r²SCAN": 0.307, "LAK": 0.308, "HSE06": 0.308}, "η": {"r²SCAN": 0.03, "LAK": 0.03, "HSE06": 0.03}}, {"nucleus": "¹⁷O of atom 177", "is": "a hydroxyl's O", "neighbours_(and_how_many_O_each_metal_has)": "Ga at 1.96 Å (5 O), Ga at 2.12 Å (4 O); H at 0.967 Å", "from_the_defect_Å": 0.97, "in_the_perfect_film": "Ga at 1.80 Å (4 O), Ga at 1.88 Å (5 O), Ga at 2.02 Å (5 O)", "moved_from_there_Å": 1.46, "in_the_perfect_film_in_r²SCAN": {"C_Q_MHz": 5.29, "η": 0.92}, "C_Q_MHz": {"r²SCAN": -7.37, "LAK": -7.52, "HSE06": -7.4}, "η": {"r²SCAN": 0.51, "LAK": 0.47, "HSE06": 0.51}}, {"nucleus": "⁷¹Ga of atom 40", "is": "a metal with a share of the trapped electrons", "neighbours": "O at 1.91, 1.93 and 2.10 Å; nearest metal Ga at 2.48 Å", "from_the_defect_Å": 3.69, "in_the_perfect_film": "O at 1.80, 1.86, 1.87 and 1.93 Å; nearest metal Ga at 2.80 Å", "moved_from_there_Å": 0.23, "s_electrons_gained_in_r²SCAN": 0.18, "in_the_perfect_film_in_r²SCAN": {"C_Q_MHz": -17.2, "η": 0.29}, "C_Q_MHz": {"r²SCAN": -35.6, "LAK": -37.2, "HSE06": -37.0}, "η": {"r²SCAN": 0.45, "LAK": 0.43, "HSE06": 0.44}}, {"nucleus": "⁷¹Ga of atom 35", "is": "a metal with a share of the trapped electrons", "neighbours": "O at 1.85, 1.93, 2.04 and 2.12 Å; nearest metal Ga at 2.48 Å", "from_the_defect_Å": 2.69, "in_the_perfect_film": "O at 1.82, 1.85, 1.88, 1.88 and 2.23 Å; nearest metal Ga at 2.79 Å", "moved_from_there_Å": 0.68, "s_electrons_gained_in_r²SCAN": 0.05, "in_the_perfect_film_in_r²SCAN": {"C_Q_MHz": -11.2, "η": 0.99}, "C_Q_MHz": {"r²SCAN": -15.9, "LAK": -17.4, "HSE06": -16.8}, "η": {"r²SCAN": 0.86, "LAK": 0.81, "HSE06": 0.86}}], "other_atoms_within_4_Å": {"columns": "the atom (and its neighbours), its distance from the defect in Å, C_Q in MHz in the perfect film in r²SCAN, the same here in r²SCAN, LAK and HSE06, and η here in r²SCAN", "rows": ["Ga 58 (5 O) 2.45 18.4 9.2 9.3 9.5 0.64", "O 139 (Ga3) 2.70 3.67 3.47 3.20 3.58 0.46", "O 114 (Ga3) 2.73 4.61 5.79 5.42 5.96 0.75", "O 94 (Ga3) 3.17 5.54 5.38 4.93 5.63 0.68", "O 157 (Ga3) 3.19 5.07 5.12 4.69 5.37 0.48", "O 133 (Ga3) 3.32 5.40 5.48 5.08 5.64 0.32", "O 178 (Ga3) 3.33 5.00 4.53 4.26 4.68 0.92", "Ga 39 (5 O) 3.56 -10.5 -9.7 -9.6 -9.9 0.84", "Ga 19 (4 O) 3.66 -22.3 -23.0 -23.1 -24.0 0.55", "Ga 6 (5 O) 3.75 -24.3 -28.0 -28.3 -29.1 0.41", "O 136 (Ga3) 3.84 5.26 5.32 4.97 5.52 0.65", "O 140 (Ga3) 3.94 5.59 5.71 5.37 5.88 0.44", "O 174 (Ga3) 3.95 5.97 5.88 5.45 6.11 0.39", "O 73 (Ga3) 3.97 5.14 5.06 4.65 5.23 0.46", "Ga 2 (5 O) 3.98 17.4 16.6 16.6 17.0 0.16"]}, "run_times": ["r²SCAN ground state, with core levels and field gradients, in VASP, 2 runs (180 to 181 atoms): 492 to 771 s each on 16 vCPUs (AMD EPYC).", "LAK ground state, with core levels and field gradients, in VASP (181 atoms): 914 s on 16 vCPUs (AMD EPYC).", "HSE06 ground state, with core levels and field gradients, in VASP (181 atoms): 3,313 s on 16 vCPUs (AMD EPYC)."]}